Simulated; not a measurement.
{"formula": "Na2Ca3Br6Cl2", "space_group": "R-3m", "property": "band gap under pressure", "method": {"name": "r²SCAN+rVV10, from cells of slightly less and more volume with the shape and atoms relaxed, at 0 K", "program": "dft", "known_error": "In our tests of r²SCAN on nine mostly stiff crystals without moments, the gap's dE/d ln V was on average 1.0 eV from the measured one and its dE/dP 7 meV per GPa, though a soft crystal's error per GPa can be many times that."}, "notes": ["The remaining notes are on the crystal's structure and ground state.", "The gap of a halide in r²SCAN+rVV10 is typically 25 to 35% too narrow, by our tests."], "structure": {"cell": {"a": 8.171, "c": 21.35}, "sites": [["Na", "6c", 0, 0, 0.3386], ["Ca", "9d", 0.5, 0, 0.5], ["Br", "18h", 0.1629, 0.8371, 0.2454], ["Cl", "6c", 0, 0, 0.1014]], "relaxed_in": "r²SCAN+rVV10", "starting_structure": "a calculated one, made by putting other elements into a structure from the Materials Project or the Crystallography Open Database and relaxing it with the learned potential PET-OMat"}, "values": {"gap_slope_with_pressure_meV_per_GPa": 133, "gap_slope_with_log_volume_eV": -2.47, "least_direct_gap_slope_with_log_volume_eV": -2.26, "hydrostatic_bulk_modulus_GPa": 18.6}, "ground_state": {"method": "r²SCAN+rVV10", "program": "dft", "energy_above_hull_meV_per_atom": 26, "band_gap_eV": 5.29, "magnetic_order": "none"}, "notes_on_the_results": {"notes": ["With 2% less and more volume (steps of 0.02 in ln V), and the shape and atoms relaxed, the pressure changes by +0.39 and −0.36 GPa, which is a bulk modulus of 18.6 GPa. Each 1% of volume changes a by 0.33% and c by 0.35%.", "The r²SCAN+rVV10 gap changes by +50 meV when squeezed and by −49 meV when stretched, so dE/d ln V is −2.47 eV and dE/dP is 133.0 meV per GPa.", "The least direct gap changes by +43 meV when squeezed and by −48 meV when stretched, so its dE/d ln V is −2.26 eV and its dE/dP is 121.8 meV per GPa."]}, "run_times": {"this_property": ["r²SCAN+rVV10 relaxation in a fixed cell, 5 runs (13 atoms, 100 k-points): from 8 s to 11 s (both of those: 2 steps) on 16 vCPUs (Intel Xeon), summing to 47 s.", "r²SCAN+rVV10 single point with band energies, 3 runs (13 atoms, 3×3×3 k-mesh, bands at 14 k-points): 11 to 12 s each on 4 vCPUs (Intel Xeon), summing to 35 s.", "Together these used 15 vCPU-minutes."]}}